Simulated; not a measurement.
{"formula": "Cu2In2Se3S", "space_group": "C2", "property": "Seebeck coefficient against doping and temperature", "of": {"carriers": "holes"}, "method": {"name": "Boltzmann equation at a constant relaxation time, on HSE06's bands with spin–orbit coupling, as our own script fitted them to its levels and r²SCAN's", "program": "The DFT code and BoltzTraP2 26.3.1", "known_error": "In our tests on five undoped semimetals at 300 K, it had the wrong sign in two, and missed the measured coefficients by 8 to 79 μV/K, while it gave another, Fe₂VAl, a false gap of about 1 eV. In later tests with the DFT code on ScAs and WSi₂, whose bands overlap by over 1 eV, it had the right signs, and missed their small coefficients by up to 7 μV/K. In our tests on 16 doped crystals with gaps under 1 eV in r²SCAN, it missed 66 measured coefficients by 20 μV/K in the median, and nine in ten by under 70."}, "notes": ["BoltzTraP2 interpolated the bands from 394 k-points that symmetry leaves distinct, and misses further points near the edges by about 2 meV.", "Each mass is that of one parabolic band with as many holes and the same conductivity or Seebeck coefficient. Those are of the holes alone, and count the undoped crystal's own among them.", "The values without an axis are for grains of all orientations side by side. In so low a symmetry the axes are the conductivity's principal ones, which are found anew at each doping and temperature.", "While one sign of carrier conducts, the coefficient depends on how the relaxation time changes with energy, and not on its length. The second set of values has scattering in proportion to the density of states, which in doped crystals missed measurements by more, nearly always falling short, and sometimes had the wrong sign.", "Doping only moves the Fermi level in the static crystal's bands, which is crude at 10²¹ per cm³. Phonon drag and polarons are left out, and whether the crystal can be so doped or so heated isn't calculated.", "The remaining notes are on the crystal's structure and ground state.", "r²SCAN puts Cu's and Ag's filled d levels too high, so such a compound's gap is typically 0.6 to 1.1 eV too narrow, and can close."], "caution": "Some of these results are doubtful; see the notes after them.", "structure": {"cell": {"a": 12.878, "b": 5.727, "c": 5.736, "beta": 116.42}, "sites": [["Cu", "4c", 0.118, 0, 0.8516], ["In", "4c", 0.1237, 0.4808, 0.3776], ["Se", "2a", 0, 0.7674, 0], ["Se", "4c", 0.2502, 0.2362, 0.2175], ["S", "2b", 0, 0.215, 0.5]], "relaxed_in": "r²SCAN", "starting_structure": "a calculated one, made by putting other elements into a structure from the Materials Project or the Crystallography Open Database and relaxing it with the learned potential PET-OMat"}, "values": {"net_doping_per_cm3": [1e+18, 1e+19, 1e+20, 1e+21], "seebeck_coefficient_microvolt_per_K": {"300 K": [526, 332, 159, 58], "600 K": [641, 443, 254, 107], "900 K": [566, 507, 315, 145]}, "seebeck_coefficient_with_scattering_by_density_of_states_microvolt_per_K": {"300 K": [441, 252, 99, 25], "600 K": [545, 357, 174, 53], "900 K": [-430, 355, 230, 81]}, "seebeck_coefficient_by_axis_microvolt_per_K": {"best conducting": {"300 K": [516, 323, 154, 58], "600 K": [636, 439, 252, 107], "900 K": [564, 506, 313, 145]}, "second": {"300 K": [525, 331, 160, 57], "600 K": [641, 444, 254, 106], "900 K": [560, 506, 314, 146]}, "third": {"300 K": [539, 343, 163, 59], "600 K": [645, 447, 256, 109], "900 K": [574, 510, 317, 142]}}, "conductivity_over_relaxation_time_1e18_per_ohm_m_s": {"300 K": [0.036, 0.36, 3.7, 34], "600 K": [0.036, 0.36, 3.6, 33], "900 K": [0.039, 0.34, 3.4, 32]}, "conductivity_over_relaxation_time_by_axis_1e18_per_ohm_m_s": {"best conducting": {"300 K": [0.04, 0.4, 3.9, 35], "600 K": [0.038, 0.38, 3.8, 34], "900 K": [0.041, 0.36, 3.5, 33]}, "second": {"300 K": [0.036, 0.36, 3.6, 34], "600 K": [0.036, 0.36, 3.6, 33], "900 K": [0.038, 0.34, 3.4, 31]}, "third": {"300 K": [0.033, 0.33, 3.6, 33], "600 K": [0.035, 0.35, 3.5, 33], "900 K": [0.038, 0.34, 3.3, 31]}}, "undoped_seebeck_coefficient_microvolt_per_K": {"600 K": -507, "900 K": -320}, "undoped_seebeck_coefficient_with_scattering_by_density_of_states_microvolt_per_K": {"600 K": -695, "900 K": -451}, "undoped_seebeck_coefficient_by_axis_microvolt_per_K": {"best conducting": {"600 K": -510, "900 K": -324}, "second": {"600 K": -515, "900 K": -327}, "third": {"600 K": -493, "900 K": -307}}, "undoped_conductivity_over_relaxation_time_1e18_per_ohm_m_s": {"600 K": 0.0011, "900 K": 0.033}, "undoped_conductivity_over_relaxation_time_by_axis_1e18_per_ohm_m_s": {"best conducting": {"600 K": 0.0012, "900 K": 0.035}, "second": {"600 K": 0.0011, "900 K": 0.033}, "third": {"600 K": 0.001, "900 K": 0.03}}, "undoped_carriers_of_each_sign_per_cm3": {"600 K": 4200000000000000.0, "900 K": 1.4e+17}, "fermi_level_below_the_valence_band_top_eV": {"300 K": [-0.08, -0.02, 0.06, 0.24], "600 K": [-0.23, -0.11, 0.02, 0.22], "900 K": [-0.41, -0.23, -0.05, 0.19]}, "conductivity_mass_in_electron_masses": {"300 K": [0.78, 0.78, 0.76, 0.83], "600 K": [0.78, 0.78, 0.78, 0.85], "900 K": [0.82, 0.82, 0.83, 0.89]}, "seebeck_mass_in_electron_masses": {"300 K": [1.3, 1.3, 1.4, 2.0], "600 K": [1.6, 1.6, 1.6, 2.0], "900 K": [1.7, 1.7, 1.8, 1.9]}, "highest_power_factor_over_relaxation_time_1e10_W_per_m_K2_s": {"300 K": 11, "600 K": 38, "900 K": 66}, "doping_at_that_power_factor_per_cm3": {"300 K": 1e+21, "600 K": 1e+21, "900 K": 1e+21}, "seebeck_coefficient_at_that_power_factor_microvolt_per_K": {"300 K": 58, "600 K": 107, "900 K": 145}, "with_a_coefficient_of_at_least_100_microvolt_per_K": {"highest_power_factor_over_relaxation_time_1e10_W_per_m_K2_s": {"300 K": 11}, "doping_at_that_power_factor_per_cm3": {"300 K": 3e+20}, "seebeck_coefficient_at_that_power_factor_microvolt_per_K": {"300 K": 102}}, "gap_of_these_bands_eV": 0.85}, "ground_state": {"method": "r²SCAN", "program": "dft", "energy_above_hull_meV_per_atom": 2, "magnetic_order": "none"}, "notes_on_the_results": {"notes": ["The bands are r²SCAN's, corrected by a fit to HSE06's own levels at 59 k-points. Near the edges the fit misses a point that is left out of it by about 12 meV, on average.", "The bands have a gap of 0.85 eV, against a gap of 0.13 eV in r²SCAN with spin–orbit coupling. HSE06 was made self-consistent on a thin k-mesh, which can widen a narrow gap by about 0.05 eV.", "Within 0.3 eV of their top, the valence bands have maxima at Γ (one valley) and at Γ (one valley, 0.02 eV lower). Near the valence band's top the fit misses one of HSE06's own levels by 56 meV, so a valley there may be only the fit's, and the holes' masses and coefficients may be well off.", "The undoped crystal's own electrons and holes change the coefficient by 10 μV/K or more up to 10¹⁸ per cm³ at 900 K, and the second set's often at heavier doping and lower temperature too. Those values hang on the gap, and on giving electrons and holes the same relaxation time.", "The undoped values hang on the gap, and the coefficient above all on the assumption that electrons and holes have the same relaxation time. At 600 K they hold only for a perfect crystal, since a real one's defects can outnumber so few carriers. At 300 K the gap is too wide for the sums to give them.", "The highest power factor is sought among the dopings of 10¹⁷ to 10²¹ per cm³ that give the coefficient the carriers' own sign, and leave the Fermi level within 0.5 eV of the gap. At 300, 600 and 900 K it is still rising at one of those limits. At 300 K its coefficient is under 100 μV/K in size, so the carriers' own conduction of heat would leave a poor thermoelectric."]}, "run_times": {"this_property": ["r²SCAN+SOC single point with band energies, 10 runs (8 atoms, 96 k-points): from 10 s (bands at 3 k-points) to 42 s (bands at 91 k-points) on 16 vCPUs (AMD EPYC), summing to 4.5 min.", "Gaussian-process model of a hybrid's correction to the bands, 4 runs: 2 to 3 s each on 4 vCPUs (AMD EPYC), summing to 9 s.", "HSE06+SOC single point with band energies, 3 runs (8 atoms, 16 k-points, light settings): from 2.5 min to 3.5 min (both of those: bands at 16 k-points) on 16 vCPUs (AMD EPYC), summing to 9.4 min.", "BoltzTraP2, band interpolation and Boltzmann transport (8 atoms, 10 bands, 394 irreducible k-points): 24 s on 4 vCPUs (AMD EPYC).", "BoltzTraP2, band interpolation and search for valleys (8 atoms, 10 bands, 394 irreducible k-points): 27 s on 4 vCPUs (AMD EPYC).", "Together these used 3.8 vCPU-hours."]}}